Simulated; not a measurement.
{"formula": "Y4AlS3", "space_group": "Cmmm", "property": "electric field gradients and quadrupole couplings", "method": {"name": "r²SCAN", "program": "dft", "known_error": "In our tests on 74 crystals, 83 quadrupole couplings of various elements lay typically 10% from the measured ones, and within 25% four times in five, though small ones can be far off."}, "notes": ["The gradients are for atoms at rest. Vzz is the tensor's principal value of largest size. A coupling is the size of eQVzz/h, for the isotope's tabulated quadrupole moment Q (Stone, IAEA, INDC(NDS)-0833, 2021). A site's number counts its element's sites in the structure's order."], "values": {"sites": {"Y1": {"Vzz_1e21_V_per_m2": 5.26, "asymmetry": 0.18}, "Y2": {"Vzz_1e21_V_per_m2": -3.69, "asymmetry": 0.39}, "Al": {"Vzz_1e21_V_per_m2": 2.9, "asymmetry": 0.14, "Vzz_axis": "along c", "isotope": "27Al", "quadrupole_coupling_size_MHz": 10.3, "highest_NQR_line_MHz": 3.08}, "S1": {"Vzz_1e21_V_per_m2": -2.2, "asymmetry": 0.68, "isotope": "33S", "quadrupole_coupling_size_MHz": 3.7, "highest_NQR_line_MHz": 1.99}, "S2": {"Vzz_1e21_V_per_m2": 1.98, "asymmetry": 0.54, "isotope": "33S", "quadrupole_coupling_size_MHz": 3.33, "highest_NQR_line_MHz": 1.74}}}, "structure": {"cell": {"a": 8.18, "b": 11.398, "c": 3.897}, "sites": [["Y", "4g", 0.2421, 0, 0], ["Y", "4j", 0, 0.25, 0.5], ["Al", "2c", 0.5, 0, 0.5], ["S", "2d", 0, 0, 0.5], ["S", "4e", 0.25, 0.25, 0]], "relaxed_in": "r²SCAN", "starting_structure": "a calculated one from the Alexandria database"}, "ground_state": {"method": "r²SCAN", "program": "dft", "energy_above_hull_meV_per_atom": 72, "magnetic_order": "none"}, "notes_on_the_results": {"notes": ["By Löwdin's projections, Al's p orbital along the axis of Vzz holds 0.75 electrons, and the two across it 0.93 each on average. These counts move charge from anions to cations, so they compare only between sites with like neighbours, and to about 0.03 electron. In our tests an imbalance of under 0.2 electron followed the gradient poorly.", "At Y1, Y2, S1 and S2, a coarser mesh of k-points may change the gradient by up to a quarter, or by 0.04 × 10²¹ V/m² where it is small."]}, "run_times": {"this_property": ["r²SCAN single point with electric field gradients, 2 runs (8 atoms): 8 s (1,024 k-points) and 13 s (2,200 k-points) on 16 vCPUs (AMD EPYC).", "r²SCAN single point (8 atoms, 528 k-points): 13 s on 4 vCPUs (AMD EPYC).", "Together these used 6.5 vCPU-minutes."]}}